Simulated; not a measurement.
{"formula": "Ca3YAu4", "space_group": "Im-3m", "property": "electric field gradients and quadrupole couplings", "method": {"name": "r²SCAN", "program": "dft", "known_error": "These runs use's own PAW data, which differ from the ground state's."}, "notes": ["The gradients are for atoms at rest. Vzz is the tensor's principal value of largest size. A coupling is the size of eQVzz/h, for the isotope's tabulated quadrupole moment Q (Stone, IAEA, INDC(NDS)-0833, 2021).", "Spin–orbit coupling is left out, which can move the gradients at and beside Au. In our tests it moved some heavy elements' by next to nothing, and Bi's in Bi₂Se₃ by over half."], "caution": "Some of these results are doubtful; see the notes after them.", "values": {"sites": {"Ca": {"Vzz_1e21_V_per_m2": -0.65, "asymmetry": 0.0, "isotope": "43Ca", "quadrupole_coupling_size_MHz": 0.637, "highest_NQR_line_MHz": 0.136}, "Y": {"Vzz_1e21_V_per_m2": 0.0}, "Au": {"Vzz_1e21_V_per_m2": -6.95, "asymmetry": 0.0, "Vzz_axis": "along ⟨111⟩ (towards a neighbouring Y)", "isotope": "197Au", "quadrupole_coupling_size_MHz": 92.0, "highest_NQR_line_MHz": 46.0}}}, "structure": {"cell": {"a": 7.183}, "sites": [["Ca", "6b", 0, 0.5, 0.5], ["Y", "2a", 0, 0, 0], ["Au", "8c", 0.25, 0.25, 0.25]], "relaxed_in": "r²SCAN", "starting_structure": "a calculated one from the Alexandria database"}, "ground_state": {"method": "r²SCAN", "program": "dft", "energy_above_hull_meV_per_atom": 41, "magnetic_order": "none"}, "notes_on_the_results": {"notes": ["Among the atoms of Au, Vzz lies along 4 different directions.", "By Löwdin's projections in the DFT code, Au's d orbitals hold 9.67 electrons, and dxy + dx²−y² − (dxz + dyz)/2 − dz² is +0.03, with z along the axis of Vzz. These counts move charge from anions to cations, so they compare only between sites with like neighbours, and to about 0.03 electron. A positive imbalance makes Vzz more positive, but uneven p orbitals, which aren't counted, often outweigh it.", "The gradient at Au is less sure than the known error says. Those of linear gold(I) were 11 to 38% too small, and those of square-planar gold(III) up to 1.9 mm/s off, most of all where the measured one is near zero.", "At Ca, a coarser mesh of k-points may change the gradient by up to a quarter, or by 0.04 × 10²¹ V/m² where it is small."]}, "run_times": {"this_property": ["r²SCAN single point with electric field gradients (8 atoms, 13×13×13 k-mesh): 20 s on 4 vCPUs (Intel Xeon).", "r²SCAN single point with electric field gradients on a coarser k-mesh as a check (8 atoms, 10×10×10 k-mesh): 12 s on 4 vCPUs (Intel Xeon).", "r²SCAN single point (8 atoms, 8×8×8 k-mesh): 10 s on 4 vCPUs (AMD EPYC).", "Together these used 2.8 vCPU-minutes."]}}